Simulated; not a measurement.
{"formula": "CoPdP", "space_group": "P4/nmm", "property": "shifts of the vibrations at Γ with pressure", "method": {"name": "harmonic modes at Γ, from force constants by perturbation theory in r²SCAN, in cells with 2% less and more volume, with the shape and atoms relaxed", "program": "The DFT code, with our own scripts for the modes and their slopes", "known_error": "In our only test on a metal, Sb, the slope was nearly twice the measured one, while in 14 insulators without moments, half of 62 measured slopes, all under 10 cm⁻¹ per GPa, were met within 0.4."}, "notes": ["A Grüneisen parameter is −d ln ν/d ln V, and a slope is that times the frequency over the bulk modulus, both at zero pressure and 0 K.", "In our tests, two codes' Grüneisen parameters differed by up to 0.15 for lines above 170 cm⁻¹, and mostly by up to 0.4 for those from 90 to 150, and none under 90 was compared. For a line near 90 cm⁻¹ that pressure softens fast, they were −5.9 and −4.4.", "In our tests on 20 non-magnetic metals in r²SCAN, 1.5 times the k-points along each axis changed the highest line's Grüneisen parameter by 3% or less in 18, and by 10 and 14% in the other two.", "The k-points can move a metal's low modes far: in our tests a denser mesh raised one by half in one metal, and made a large imaginary one real in another."], "caution": "Some of these results are doubtful; see the notes after them.", "values": {"highest_mode_slope_cm-1_per_GPa": 2.9, "highest_mode_gruneisen_parameter": 1.24, "least_gruneisen_parameter_of_modes_from_50_cm-1": 1.24, "modes": [{"frequency_cm-1": 64, "symmetry": "Eu", "allowed_in": "infrared", "gruneisen_parameter": 8.1, "slope_cm-1_per_GPa": 2.7, "kinetic_energy_and_motion": "Pd 46%, Co 38%, P 16%"}, {"frequency_cm-1": 131, "symmetry": "Eg", "allowed_in": "Raman", "gruneisen_parameter": 2.0, "slope_cm-1_per_GPa": 1.4, "kinetic_energy_and_motion": "Pd 100%"}, {"frequency_cm-1": 146, "symmetry": "A1g", "allowed_in": "Raman", "gruneisen_parameter": 2.8, "slope_cm-1_per_GPa": 2.1, "kinetic_energy_and_motion": "Pd 98%"}, {"frequency_cm-1": 196, "symmetry": "A2u", "allowed_in": "infrared", "gruneisen_parameter": 2.58, "slope_cm-1_per_GPa": 2.6, "kinetic_energy_and_motion": "Co 50%, Pd 44%"}, {"frequency_cm-1": 209, "symmetry": "B1g", "allowed_in": "Raman", "gruneisen_parameter": 1.58, "slope_cm-1_per_GPa": 1.7, "kinetic_energy_and_motion": "Co 100%"}, {"frequency_cm-1": 243, "symmetry": "Eg", "allowed_in": "Raman", "gruneisen_parameter": 1.37, "slope_cm-1_per_GPa": 1.7, "kinetic_energy_and_motion": "P 70%, Co 30%; stretches Pd–P"}, {"frequency_cm-1": 343, "symmetry": "Eu", "allowed_in": "infrared", "gruneisen_parameter": 1.51, "slope_cm-1_per_GPa": 2.6, "kinetic_energy_and_motion": "P 68%, Co 32%; stretches Co–P and Pd–P"}, {"frequency_cm-1": 384, "symmetry": "Eg", "allowed_in": "Raman", "gruneisen_parameter": 1.81, "slope_cm-1_per_GPa": 3.6, "kinetic_energy_and_motion": "Co 70%, P 30%; stretches Co–P"}, {"frequency_cm-1": 407, "symmetry": "A2u", "allowed_in": "infrared", "gruneisen_parameter": 1.4, "slope_cm-1_per_GPa": 2.9, "kinetic_energy_and_motion": "P 78%, Co 20%; stretches Co–P and Pd–P"}, {"frequency_cm-1": 450, "symmetry": "A1g", "allowed_in": "Raman", "gruneisen_parameter": 1.24, "slope_cm-1_per_GPa": 2.9, "kinetic_energy_and_motion": "P 98%; stretches Pd–P and Co–P"}], "bulk_modulus_GPa": 195, "percent_change_of_axes_for_1_percent_of_volume": {"a": 0.39, "c": 0.23}}, "structure": {"origin_choice": 2, "cell": {"a": 3.584, "c": 5.801}, "sites": [["Co", "2a", 0.75, 0.25, 0], ["Pd", "2c", 0.25, 0.25, 0.3808], ["P", "2c", 0.25, 0.25, 0.7806]], "relaxed_in": "r²SCAN", "starting_structure": "a calculated one from the Materials Project"}, "ground_state": {"method": "r²SCAN", "program": "dft", "energy_above_hull_meV_per_atom": 0, "magnetic_order": "none"}, "notes_on_the_results": {"notes": ["If it's really a metal, free electrons largely hide the infrared lines.", "A separate calculation of its harmonic spectrum, by frozen waves, found no imaginary mode at its own wavevectors."]}, "run_times": {"this_property": ["r²SCAN relaxation in a fixed cell, 5 runs (6 atoms, 1,210 k-points): from 8 s (3 steps) to 10 s (4 steps) on 16 vCPUs (AMD EPYC), summing to 43 s.", "r²SCAN DFPT Γ-point phonons with their ground state, 3 runs (6 atoms, 1,210 k-points): 3.0 to 3.5 min each on 16 vCPUs (AMD EPYC), summing to 9.7 min.", "Together these used 2.8 vCPU-hours."]}}